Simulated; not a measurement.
{"formula": "Cs2HgPdF6", "space_group": "I4/mmm", "property": "Bader charges", "method": {"name": "r²SCAN, with Bader's analysis of the density", "program": "our DFT code", "known_error": "In our tests on over 100 crystals, our DFT code's and VASP's mean charges of an element differed by 0.01 e in the median, and by about 0.3 e at most, in perchlorates, where our DFT code's match a calculation with all the electrons."}, "notes": ["A Bader charge is not an oxidation state: in a salt it's usually smaller, and in an alloy it also counts how the atoms share the space.", "Our own script averages the atoms' charges, and gives any maximum of the density on a bond between two like atoms of a non-metal or metalloid to those atoms.", "The values leave out spin–orbit coupling.", "The remaining notes are on the crystal's structure and ground state.", "In our tests on compounds of Rh, Ir, Pd, Pt or Au with oxygen or a halogen, the gap in r²SCAN was typically 30 to 50% narrower than HSE06's, which may itself be too wide."], "structure": {"cell": {"a": 6.319, "c": 9.69}, "sites": [["Cs", "4d", 0, 0.5, 0.25], ["Hg", "2a", 0, 0, 0], ["Pd", "2b", 0, 0, 0.5], ["F", "4e", 0, 0, 0.2108], ["F", "8h", 0.2778, 0.2778, 0]], "relaxed_in": "r²SCAN", "starting_structure": "a calculated one from the Open Quantum Materials Database"}, "values": {"mean_charges_e": {"Cs": 0.93, "Hg": 1.28, "Pd": 1.13, "F": -0.71}, "mean_basin_volumes_Å3": {"Cs": 34.3, "Hg": 18.6, "Pd": 16.4, "F": 15.0}}, "ground_state": {"method": "r²SCAN", "program": "our DFT code", "energy_above_hull_meV_per_atom": 12, "magnetic_order": "none"}, "run_times": {"this_property": ["Our DFT code, r²SCAN single point with Bader charges (10 atoms, 200 k-points): 18 s on 4 vCPUs (Intel Xeon)."]}}